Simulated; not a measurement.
{"material": "P4/mcc TaTe₄(110) on P6₃/mmc MnAs(10-10)", "family": "joints between two conductors", "design": {"substrate": "MnAs", "film": "TaTe4", "fit": 1}, "method": "One abrupt interface between two stoichiometric slabs in vacuum, at 0 K, with the film strained to the substrate. Indices are on the axes of each space group's standard setting. Each crystal was relaxed beforehand in r²SCAN+rVV10 in VASP. The learned potential PET-MAD ranked its faces and endings, and with D3 chose the arrangement, and but for magnetic metals and some other magnets set the film's thinning and inner displacements and each slab's far face, which DFT holds as they are. r²SCAN+rVV10 in our DFT code (PAW, 480 eV, dipole correction) relaxed up to 6 Å on each side of the interface, and the same atoms of each slab alone, for up to three pairs of endings. The values are those of the pair with the highest work of separation less the cost of its two cuts, which is the potential's less what the bare slabs gain in DFT.", "check_against_measurements": {"summary": "The works were compared with published values for 30 pairs. The 6 pairs of solid elements, whose values rest on estimated surface energies, were 0.27 J/m² off (root mean square), but the 24 of a metal on a carbide, nitride or boride, mostly measured as liquid drops and then raised by 28% (the median by which the solid metals' calculated surface energies exceed their liquids' measured surface tensions), were 1.3 J/m² too high on average, and their differences hardly beat predicting none (1.15 against 1.26 J/m²). The work functions of 41 faces, nearly all of elements, were 0.31 eV off, and 0.11 eV too low on average. Works between other compounds, and the distance, are unchecked. About a fifth of the library was added after this comparison: most of its magnets, ordered alloys and semimetals, every crystal of over 24 atoms, and those with Pr, Nd or a noble gas.", "properties": {"work of separation": {"bar": "missed, with an error in a change of 1.18 J/m², against a bar of 0.45 and 1.44 for predicting no change", "least_change_taken_as_resolved": "1.45 J/m²"}, "contact potential": {"bar": "missed, with an error in a change of 0.41 eV, against a bar of 0.30 and 0.82 for predicting no change", "least_change_taken_as_resolved": "0.45 eV"}}}, "warnings": ["r²SCAN often makes a magnetic metal's moments too large, as it may MnAs's.", "Nothing tests how far the two crystals would react in time, or whether this interface could be grown. Other faces, endings or oxygen contents can give very different values."], "caution": "Some of these results are doubtful; see the notes after them.", "substrate": {"formula": "MnAs", "space_group": "P6_3/mmc", "lattice_lengths_A": [3.736, 3.736, 5.686], "face": "(10-10)", "cells_in_the_ending": 1, "outer_planes_before_relaxing": "As, Mn₂ at 1.1 Å, As at 2.2 Å", "on_the_relaxed_bare_face": "each element's outermost atom lies at a depth of 0.0 Å for As and 1.1 Å for Mn", "bare_work_function_eV": 4.9}, "film": {"formula": "TaTe4", "space_group": "P4/mcc", "lattice_lengths_A": [6.552, 6.552, 6.866], "face": "(110)", "cells_in_the_ending": 1, "outer_planes_before_relaxing": "Te₂, Te₂ at 1.3 Å, Ta₂ at 2.2 Å", "on_the_relaxed_bare_face": "each element's outermost atom lies at a depth of 0.0 Å for Te and 2.2 Å for Ta", "note": "The lattice lengths are the unstrained crystal's, and the bare levels the strained film's.", "bare_work_function_eV": 3.94}, "fit": "1 cell of TaTe₄(110) on 3 of MnAs(10-10), with [001] along [1-21-3], in 63.7 Å² and 78 atoms; the film is strained by +3.8% and −3.5% in the plane and −0.5% along its normal", "values": {"work_of_separation_J_per_m2": 0.69, "shortest_distance_across_A": 2.65, "contact_potential_eV": -0.96}, "standard_errors": {}, "definitions": {"work_of_separation_J_per_m2": "The energy to part the interface into two relaxed slabs, with the film still strained.", "shortest_distance_across_A": "The shortest distance between an atom of the substrate and one of the film.", "contact_potential_eV": "The film's work function less the substrate's, on the bare faces that join."}, "search": ["the learned potential PET-MAD, with D3's dispersion, relaxed 32 placings, and has a work of separation of 1.29 J/m² for this one", "MnAs ends, before relaxing and in one cell of its face, in As, Mn₂ at 1.1 Å, As at 2.2 Å", "TaTe₄ ends, before relaxing and in one cell of its face, in Te₂, Te₂ at 1.3 Å, Ta₂ at 2.2 Å", "the potential has no spin, and was given V in place of Mn", "in the search, magnetic MnAs kept its bulk's structure throughout"], "other_endings": [], "bonding": "shortest distance across 2.65 Å (Te–Mn, the film's atom first); contacts within 1.17 times their covalent radii and 0.7 Å of both atoms' shortest: Te–Mn 6.3 per nm² at 2.65–2.73 Å, Te–As 3.1 per nm² at 2.70 Å", "magnetism": ["bulk MnAs is ferromagnetic, with 3.8 µB on Mn and 3.6 µB for each formula unit, which came lowest from 6 collinear starts in VASP's r²SCAN before it was relaxed, by 61 meV for each magnetic atom; longer and non-collinear orders weren't tried, and the real crystal's may differ", "in our DFT code's spheres, which differ from VASP's, its magnetic atoms nearest the interface have 3.6 to 3.8 µB on Mn, against 3.8 µB on Mn at the bare face; inside the slab they have 3.7 µB on Mn", "with spins started as in the bulk, the joined cell has 87.6 µB, and its parts 89.1"], "moments_of_the_structures_atoms_bohr_magnetons": [-0.25, 3.88, 3.88, -0.16, -0.18, 3.69, 3.69, -0.16, -0.17, 3.65, 3.7, -0.16, -0.15, 3.57, 3.58, -0.16, -0.25, 3.88, 3.88, -0.16, -0.18, 3.69, 3.69, -0.16, -0.17, 3.66, 3.66, -0.15, -0.16, 3.58, 3.58, -0.16, -0.24, 3.88, 3.88, -0.16, -0.18, 3.7, 3.7, -0.17, -0.16, 3.7, 3.65, -0.16, -0.15, 3.75, 3.74, -0.23, 0.0, 0.0, 0.0, 0.0, -0.0, -0.0, 0.0, 0.0, 0.0, 0.0, -0.0, -0.0, 0.0, 0.0, 0.01, 0.0, 0.01, 0.01, -0.01, -0.01, 0.02, 0.02, 0.02, 0.02, -0.03, -0.16, 0.02, 0.02, -0.1, -0.1], "structure": {"cell_A": [[3.736, 5.686, 0.0], [-7.472, 5.686, 0.0], [0.0, 0.0, 40.32]], "symbols": "As Mn Mn As As Mn Mn As As Mn Mn As As Mn Mn As As Mn Mn As As Mn Mn As As Mn Mn As As Mn Mn As As Mn Mn As As Mn Mn As As Mn Mn As As Mn Mn As Te Te Te Te Ta Ta Te Te Te Te Te Te Te Te Ta Ta Te Te Te Te Te Te Te Te Ta Ta Te Te Te Te", "substrate_atoms": 48, "positions_from_the_learned_potential_A": [[-3.74, 7.11, 6.82], [-1.87, 5.69, 7.9], [-1.87, 8.53, 7.9], [-3.74, 4.26, 8.98], [-1.87, 7.11, 10.06], [-3.74, 5.69, 11.14], [-3.74, 8.53, 11.14], [-1.87, 9.95, 12.22], [-3.74, 7.11, 13.3], [-1.87, 5.69, 14.37], [-1.87, 8.53, 14.37], [-3.74, 4.26, 15.45], [-1.87, 7.11, 16.53], [-3.74, 5.69, 17.61], [-3.74, 8.53, 17.61], [-1.87, 9.95, 18.69], [0.0, 1.42, 6.82], [-5.6, 5.69, 7.9], [-5.6, 8.53, 7.9], [-3.74, 9.95, 8.98], [-5.6, 7.11, 10.06], [-7.47, 5.69, 11.14], [0.0, 2.84, 11.14], [1.87, 4.26, 12.22], [0.0, 1.42, 13.3], [-5.6, 5.69, 14.37], [-5.6, 8.53, 14.37], [-3.74, 9.95, 15.45], [-5.6, 7.11, 16.53], [0.0, 0.0, 17.61], [-0.0, 2.84, 17.61], [1.87, 4.26, 18.69], [0.0, 7.11, 6.82], [1.87, 5.69, 7.9], [-1.87, 2.84, 7.9], [-0.0, 4.26, 8.98], [-1.87, 1.42, 10.06], [0.0, 5.69, 11.14], [-3.74, 2.84, 11.14], [-1.87, 4.26, 12.22], [0.0, 7.11, 13.3], [1.87, 5.69, 14.37], [-1.87, 2.84, 14.37], [-0.0, 4.26, 15.45], [-1.87, 1.42, 16.53], [-0.0, 5.69, 17.61], [-3.74, 2.84, 17.61], [-1.87, 4.26, 18.69], [-5.15, 8.82, 33.5], [-6.03, 5.34, 33.49], [-3.01, 7.41, 32.51], [-0.71, 1.07, 32.52], [-5.59, 7.09, 31.26], [-3.73, 9.93, 31.27], [0.96, 4.08, 30.58], [-4.69, 4.41, 30.57], [-3.96, 8.01, 29.1], [0.23, 0.47, 29.1], [-1.66, 6.2, 29.04], [-2.07, 2.29, 29.05], [0.87, 4.41, 27.69], [-4.59, 4.07, 27.7], [-1.86, 4.24, 26.84], [0.01, 7.08, 26.85], [-2.72, 6.92, 26.0], [-1.0, 1.56, 26.0], [-0.22, 5.15, 24.71], [-3.51, 3.33, 24.71], [2.02, 3.18, 24.63], [-5.74, 5.3, 24.64], [-2.86, 7.22, 23.03], [-0.86, 1.25, 23.04], [-5.59, 7.11, 22.18], [-3.73, 9.92, 22.8], [1.43, 4.13, 21.34], [-5.16, 4.39, 21.34], [-3.72, 7.14, 19.84], [-0.03, 1.39, 19.84]], "relaxed_positions_A": [[-3.74, 7.11, 6.82], [-1.87, 5.69, 7.9], [-1.87, 8.53, 7.9], [-3.74, 4.26, 8.98], [-1.87, 7.11, 10.06], [-3.74, 5.69, 11.14], [-3.74, 8.53, 11.14], [-1.87, 9.95, 12.22], [-3.74, 7.11, 13.3], [-1.84, 5.7, 14.38], [-1.86, 8.54, 14.37], [-3.72, 4.32, 15.4], [-1.84, 7.15, 16.55], [-3.67, 5.72, 17.56], [-3.76, 8.56, 17.6], [-1.79, 9.97, 18.54], [0.0, 1.42, 6.82], [-5.6, 5.69, 7.9], [-5.6, 8.53, 7.9], [-3.74, 9.95, 8.98], [-5.6, 7.11, 10.06], [-7.47, 5.69, 11.14], [0.0, 2.84, 11.14], [1.87, 4.26, 12.22], [0.0, 1.42, 13.3], [-5.62, 5.7, 14.36], [-5.59, 8.52, 14.36], [-3.74, 9.95, 15.45], [-5.6, 7.11, 16.52], [0.02, -0.03, 17.6], [-0.06, 2.81, 17.56], [1.79, 4.24, 18.55], [0.0, 7.11, 6.82], [1.87, 5.69, 7.9], [-1.87, 2.84, 7.9], [0.0, 4.26, 8.98], [-1.87, 1.42, 10.06], [0.0, 5.69, 11.14], [-3.74, 2.84, 11.14], [-1.87, 4.26, 12.22], [0.0, 7.11, 13.3], [1.86, 5.68, 14.37], [-1.89, 2.83, 14.38], [-0.01, 4.21, 15.4], [-1.89, 1.37, 16.55], [-0.09, 5.62, 17.52], [-3.64, 2.91, 17.52], [-1.87, 4.26, 18.69], [-5.15, 8.84, 33.47], [-6.04, 5.36, 33.47], [-3.02, 7.43, 32.49], [-0.71, 1.08, 32.5], [-5.6, 7.1, 31.24], [-3.73, 9.94, 31.25], [0.96, 4.09, 30.56], [-4.69, 4.42, 30.55], [-3.96, 8.02, 29.07], [0.23, 0.49, 29.08], [-1.67, 6.21, 29.02], [-2.07, 2.3, 29.03], [0.87, 4.42, 27.67], [-4.6, 4.09, 27.68], [-1.86, 4.25, 26.82], [0.0, 7.09, 26.83], [-2.73, 6.93, 25.98], [-1.0, 1.57, 25.98], [-0.21, 5.16, 24.7], [-3.52, 3.34, 24.7], [2.06, 3.19, 24.47], [-5.78, 5.31, 24.47], [-2.89, 7.25, 22.99], [-0.84, 1.25, 23.0], [-5.6, 7.1, 22.07], [-3.73, 9.94, 22.59], [1.36, 4.14, 21.21], [-5.09, 4.37, 21.21], [-3.6, 7.19, 19.86], [-0.13, 1.34, 19.86]], "largest_force_eV_per_A": 0.056}, "notes_on_the_results": {"warnings": ["The crystals have begun to react or mix, and the values include that. These atoms have lost at least half of their shortest bonds to their own crystal, and are bonded to the other: 1 Te of TaTe₄ (from Ta to Mn)."]}, "run_times": ["structure search with the learned potential PET-MAD and D3 (78 atoms): 141 s on 16 vCPUs (AMD EPYC).", "r²SCAN+rVV10 relaxation of a slab in our DFT code, 3 runs (30 to 78 atoms): 78 to 962 s each on 16 vCPUs (AMD EPYC, Intel Xeon).", "r²SCAN+rVV10 single point of a slab in our DFT code (78 atoms): 301 s on 60 vCPUs (Intel Xeon).", "r²SCAN+rVV10 single point of a slab in our DFT code, 2 runs (30 to 48 atoms): 70 to 77 s each on 16 vCPUs (AMD EPYC, Intel Xeon).", "r²SCAN+rVV10 single point of a slab in our DFT code, with no result as it stopped with an error, 2 runs: 388 to 416 s each on 16 vCPUs (AMD EPYC)."]}